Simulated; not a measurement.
{"material": "amorphous Ga₀.₆Al₀.₄O₁.₅ on monolayer MoS₂", "family": "amorphous insulators on monolayer channels", "design": {"channel": "MoS2", "host": "Ga", "guest": "Al", "share": 0.4, "nitrogen": 0}, "what": "one periodic stack of amorphous Ga₀.₆Al₀.₄O₁.₅ and monolayer MoS₂, with two interfaces", "formula": "Al22Ga32Mo12H8O85S24", "method": "A stack is periodic, with one perfect trigonal prismatic sheet of 12 formula units between the two faces of a film of the insulator. The film was melted and quenched alone by the learned potential PET-MAD, with every mass set to 25 u, and four hydrogens on each face, which extra anions balance (two H₂O in an oxide). Restraints kept it within 21 Å, the anions apart, and each hydrogen on an anion near its face. That potential, with D3's dispersion, laid the sheet on the film and set the stack's height. Then r²SCAN+rVV10 relaxed its atoms for up to about eight steps at Γ, and r²SCAN at one other k-point lined up the sheet and the film's middle by the potentials at their atoms. The insulator's edges are medians over 6 cells of the glass alone, which PET-MAD quenched and r²SCAN relaxed. They are from PBE0 with 1/ε∞ of exact exchange, in one snapshot of PET-MAD's zero-point and 300 K vibrations. The sheet is cut from the 2H crystal, as r²SCAN+rVV10 relaxes that. Its edges are the free sheet's in HSE06, each moved as spin–orbit coupling moves r²SCAN's. The code is our DFT code, but for the crystal, the spin–orbit shifts and the glass's ε∞, which are VASP's.", "check_against_measurements": {"summary": "This method failed its check, against 20 barriers for holes by photoemission on MoS₂ and WS₂ of one or more layers. A change of insulator was 1.31 eV off (root mean square), where 0.5 was allowed and predicting no change gives 1.28. The values were 1.0 eV off, and the worst, one each of TiO₂ and ZnO, 2.5 eV. Three changes of channel on silica were 0.95 eV off, against 0.57. Six conduction edges by internal photoemission were from 0.4 eV too low to 1.4 eV too high. These figures are from before hydrogen was tethered to the anions in the melt. The channel's gap, which the barrier for electrons subtracts, is unchecked, as are the density, the permittivity and the bonds.", "properties": {}}, "caveats": ["The barriers rest on the dipoles of the film's faces, which the potential and the assumed amount of hydrogen set, and the standard errors leave that out. The potential feels no long-range field, and nothing keeps a film unpolarised. So a stack's barriers are for the film's middle, between faces whose own can differ by 2 eV. An insulator that is grown on a sheet may meet it quite differently, and its screening of the sheet's gap isn't included.", "A stack has a gap if r²SCAN gives it over 0.3 eV at its one k-point. The others are averaged in, and the mean is unsound if they are the majority.", "By our own rule, a cell is partly crystallised if its cations' strongest Bragg peak is over half a perfect crystal's. Glassy ones have 0.15 to 0.4 of it, and some lie between.", "The hybrid's gaps of these glasses can miss those of real films by about 2 eV either way. Silica's is 9.9 eV against a measured 8.9 (Afanas'ev and Stesmans, 2000).", "The quick quench leaves defects in some films, such as molecules of water, or silicon with under four anions."], "this_stack": {"electron_barrier_ev": 0.544, "hole_barrier_ev": 2.751, "r2scan_gap_at_one_k_point_ev": 2.108}, "mean_of_all_stacks": {"electron_barrier_ev": 0.703, "hole_barrier_ev": 2.592, "percent_with_a_gap": 100.0}, "partly_crystallised": false, "strongest_bragg_peak_of_the_cations": 0.283, "closest_pair_across_without_hydrogen": {"atoms": "S–O", "angstrom": 2.89}, "hydrogens_on_no_anion": 0, "oxygens_with_two_or_more_hydrogens": 0, "quench_ps": 14.7, "structure_from_learned_potential": {"lattice_angstrom": [[11.0, 0.0, 0.0], [-5.5, 9.526, 0.0], [0.0, 0.0, 25.232]], "sites_fractional": [["Mo", 0.1649, 0.6328, 0.0488], ["S", 0.8321, 0.2994, 0.988], ["S", 0.8316, 0.2987, 0.1111], ["Mo", 0.3314, 0.9656, 0.0483], ["S", 0.9979, 0.6311, 0.987], ["S", 0.9992, 0.6344, 0.1106], ["Mo", 0.165, 0.1332, 0.0485], ["S", 0.8313, 0.7989, 0.9864], ["S", 0.8325, 0.7988, 0.1089], ["Mo", 0.3307, 0.4653, 0.0493], ["S", 0.9984, 0.1338, 0.987], ["S", 0.9988, 0.1321, 0.1103], ["Mo", 0.498, 0.8005, 0.0492], ["S", 0.1649, 0.4658, 0.9874], ["S", 0.1648, 0.4664, 0.1108], ["Mo", 0.4975, 0.2976, 0.0494], ["S", 0.1656, 0.9671, 0.9866], ["S", 0.1647, 0.9665, 0.1097], ["Mo", 0.6655, 0.6321, 0.0488], ["S", 0.3325, 0.3004, 0.9873], ["S", 0.3307, 0.2985, 0.1107], ["Mo", 0.8318, 0.9662, 0.0483], ["S", 0.4972, 0.6338, 0.9887], ["S", 0.4987, 0.6331, 0.1107], ["Mo", 0.6648, 0.1324, 0.0492], ["S", 0.332, 0.7993, 0.9869], ["S", 0.3309, 0.8003, 0.1106], ["Mo", 0.8331, 0.4656, 0.0498], ["S", 0.4988, 0.1327, 0.9871], ["S", 0.4965, 0.1299, 0.1099], ["Mo", 0.9988, 0.799, 0.0479], ["S", 0.6668, 0.4631, 0.9889], ["S", 0.6649, 0.4657, 0.111], ["Mo", 0.9981, 0.2991, 0.0492], ["S", 0.6641, 0.9666, 0.9873], ["S", 0.6657, 0.9657, 0.1109], ["Ga", 0.984, 0.3349, 0.3893], ["O", 0.1769, 0.2481, 0.708], ["O", 0.5965, 0.2196, 0.4195], ["O", 0.7815, 0.3506, 0.6412], ["O", 0.7239, 0.7873, 0.6283], ["O", 0.1694, 0.6303, 0.2856], ["O", 0.8292, 0.138, 0.2275], ["Al", 0.8395, 0.1844, 0.2994], ["O", 0.5687, 0.7799, 0.7022], ["O", 0.8112, 0.1254, 0.6572], ["Al", 0.3257, 0.9697, 0.388], ["O", 0.5214, 0.6057, 0.5728], ["Al", 0.1786, 0.81, 0.2848], ["O", 0.9162, 0.0317, 0.4499], ["Ga", 0.0438, 0.7116, 0.4038], ["Ga", 0.5445, 0.5455, 0.44], ["O", 0.0707, 0.1466, 0.8107], ["O", 0.6011, 0.8641, 0.281], ["O", 0.7579, 0.7077, 0.3161], ["O", 0.3507, 0.1138, 0.3489], ["O", 0.037, 0.0974, 0.6253], ["O", 0.0931, 0.3789, 0.6362], ["Al", 0.5737, 0.948, 0.5403], ["O", 0.8874, 0.75, 0.5463], ["Ga", 0.2156, 0.3023, 0.7797], ["O", 0.4545, 0.2441, 0.5145], ["O", 0.7037, 0.5374, 0.4211], ["Ga", 0.3421, 0.8384, 0.6062], ["O", 0.6554, 0.0142, 0.4634], ["O", 0.9692, 0.8111, 0.4369], ["O", 0.1592, 0.9782, 0.7234], ["Al", 0.6126, 0.8187, 0.4477], ["O", 0.6108, 0.4093, 0.6001], ["O", 0.8588, 0.3489, 0.7398], ["Ga", 0.4931, 0.2779, 0.3756], ["Al", 0.6631, 0.4079, 0.6644], ["O", 0.8246, 0.4191, 0.2462], ["O", 0.5791, 0.2601, 0.7051], ["O", 0.4151, 0.3822, 0.3966], ["O", 0.4173, 0.5863, 0.3078], ["Ga", 0.9263, 0.5268, 0.7227], ["O", 0.5694, 0.628, 0.797], ["O", 0.6861, 0.8495, 0.8796], ["O", 0.8881, 0.0503, 0.306], ["O", 0.3332, 0.2247, 0.7899], ["O", 0.4069, 0.0406, 0.7798], ["Ga", 0.5824, 0.728, 0.3359], ["O", 0.1567, 0.7539, 0.5807], ["Ga", 0.4691, 0.4024, 0.5598], ["O", 0.704, 0.8797, 0.3836], ["Al", 0.7368, 0.2204, 0.6963], ["Al", 0.2665, 0.6322, 0.8246], ["Al", 0.1264, 0.8026, 0.6945], ["O", 0.7696, 0.571, 0.6962], ["O", 0.1208, 0.6429, 0.8389], ["O", 0.5096, 0.2349, 0.2161], ["Ga", 0.512, 0.2434, 0.7734], ["O", 0.018, 0.7095, 0.7515], ["Ga", 0.4418, 0.9205, 0.737], ["Ga", 0.106, 0.5523, 0.6125], ["Ga", 0.7541, 0.5613, 0.3512], ["Ga", 0.8508, 0.1171, 0.4972], ["Al", 0.9809, 0.528, 0.2909], ["Ga", 0.1807, 0.1005, 0.3183], ["O", 0.4832, 0.7834, 0.5005], ["O", 0.9983, 0.686, 0.2587], ["O", 0.8194, 0.1549, 0.3763], ["Ga", 0.7297, 0.7805, 0.5543], ["O", 0.4976, 0.6642, 0.4074], ["Ga", 0.3725, 0.6103, 0.5308], ["Al", 0.7153, 0.9507, 0.6875], ["O", 0.0108, 0.6075, 0.4633], ["O", 0.9287, 0.3185, 0.4588], ["O", 0.583, 0.5529, 0.8886], ["Al", 0.0248, 0.72, 0.8222], ["Ga", 0.5072, 0.6933, 0.6356], ["O", 0.6572, 0.1488, 0.2988], ["O", 0.6883, 0.718, 0.4822], ["Ga", 0.6367, 0.2906, 0.2668], ["Ga", 0.3152, 0.419, 0.3394], ["O", 0.8387, 0.8485, 0.2167], ["Al", 0.0272, 0.476, 0.4963], ["O", 0.9605, 0.363, 0.317], ["O", 0.5296, 0.8731, 0.6087], ["O", 0.2684, 0.4866, 0.7848], ["O", 0.9908, 0.2104, 0.548], ["O", 0.1913, 0.8156, 0.3599], ["Ga", 0.1364, 0.1601, 0.5592], ["O", 0.7476, 0.4627, 0.5125], ["Al", 0.5458, 0.6863, 0.8632], ["O", 0.6219, 0.3867, 0.3242], ["Al", 0.8807, 0.0161, 0.3777], ["Ga", 0.4436, 0.6275, 0.747], ["O", 0.1063, 0.9337, 0.2825], ["Ga", 0.5062, 0.958, 0.297], ["O", 0.9267, 0.5713, 0.3539], ["Al", 0.0733, 0.0082, 0.4442], ["O", 0.2395, 0.2726, 0.2952], ["O", 0.6302, 0.0375, 0.7221], ["Ga", 0.0564, 0.053, 0.6947], ["O", 0.8588, 0.6761, 0.8422], ["O", 0.4112, 0.4625, 0.4944], ["Ga", 0.6288, 0.2799, 0.4895], ["Al", 0.7762, 0.38, 0.5725], ["O", 0.1748, 0.1793, 0.4834], ["O", 0.8648, 0.9283, 0.712], ["Ga", 0.2321, 0.3594, 0.4601], ["O", 0.3019, 0.6365, 0.5971], ["Ga", 0.9177, 0.7969, 0.2672], ["O", 0.7072, 0.2104, 0.5377], ["O", 0.4224, 0.9745, 0.5477], ["O", 0.0626, 0.0475, 0.3764], ["O", 0.0083, 0.824, 0.6485], ["O", 0.7445, 0.9584, 0.5442], ["Ga", 0.8286, 0.7565, 0.6779], ["Al", 0.0492, 0.8277, 0.5802], ["Al", 0.2456, 0.3728, 0.6553], ["Al", 0.6449, 0.0885, 0.4031], ["O", 0.162, 0.0011, 0.5539], ["O", 0.2932, 0.3156, 0.5939], ["O", 0.3124, 0.8719, 0.6782], ["Al", 0.9593, 0.2068, 0.6175], ["O", 0.3813, 0.657, 0.8752], ["O", 0.3951, 0.5251, 0.68], ["O", 0.0688, 0.6167, 0.6731], ["Ga", 0.6807, 0.5507, 0.8258], ["O", 0.3739, 0.7492, 0.771], ["Ga", 0.3272, 0.051, 0.5159], ["Al", 0.2446, 0.0385, 0.7845], ["O", 0.2535, 0.9919, 0.4478], ["O", 0.9652, 0.4671, 0.5612], ["Ga", 0.84, 0.6486, 0.4805], ["O", 0.6449, 0.3781, 0.8113], ["O", 0.1696, 0.3787, 0.3932], ["O", 0.3507, 0.9204, 0.2639], ["O", 0.1971, 0.4925, 0.4971], ["O", 0.4828, 0.9629, 0.3735], ["Ga", 0.7761, 0.9498, 0.2473], ["O", 0.1281, 0.9163, 0.8331], ["H", 0.7918, 0.1644, 0.1978], ["H", 0.8307, 0.4712, 0.2144], ["H", 0.2469, 0.6135, 0.2924], ["H", 0.4379, 0.1378, 0.2218], ["H", 0.0654, 0.9487, 0.845], ["H", 0.9812, 0.1424, 0.8112], ["H", 0.7758, 0.8575, 0.8726], ["H", 0.643, 0.5742, 0.919]]}, "structure_after_r2scan": {"lattice_angstrom": [[11.0, 0.0, 0.0], [-5.5, 9.526, 0.0], [0.0, 0.0, 25.232]], "sites_fractional": [["Mo", 0.0897, 0.5491, 0.055], ["S", 0.7552, 0.2156, 0.9927], ["S", 0.7555, 0.2163, 0.1158], ["Mo", 0.2556, 0.8817, 0.0547], ["S", 0.9234, 0.5498, 0.9929], ["S", 0.922, 0.5489, 0.1168], ["Mo", 0.0895, 0.0492, 0.0548], ["S", 0.7581, 0.7176, 0.9934], ["S", 0.7542, 0.7143, 0.1159], ["Mo", 0.256, 0.3824, 0.0549], ["S", 0.923, 0.0493, 0.9925], ["S", 0.9232, 0.0503, 0.116], ["Mo", 0.4225, 0.7158, 0.0553], ["S", 0.0902, 0.3834, 0.9927], ["S", 0.0892, 0.382, 0.1168], ["Mo", 0.4228, 0.2155, 0.0547], ["S", 0.0892, 0.8822, 0.9928], ["S", 0.0895, 0.8827, 0.1169], ["Mo", 0.5886, 0.5488, 0.054], ["S", 0.2561, 0.2159, 0.9929], ["S", 0.2566, 0.2156, 0.1168], ["Mo", 0.756, 0.8832, 0.0547], ["S", 0.4212, 0.5495, 0.9929], ["S", 0.423, 0.5487, 0.1168], ["Mo", 0.5883, 0.0482, 0.0547], ["S", 0.2564, 0.7153, 0.9929], ["S", 0.2558, 0.7158, 0.1171], ["Mo", 0.7556, 0.3832, 0.0545], ["S", 0.4221, 0.0483, 0.9926], ["S", 0.4214, 0.048, 0.1163], ["Mo", 0.9231, 0.716, 0.055], ["S", 0.589, 0.3816, 0.9924], ["S", 0.5893, 0.384, 0.1161], ["Mo", 0.9232, 0.2164, 0.0542], ["S", 0.5883, 0.8817, 0.993], ["S", 0.5902, 0.8831, 0.1172], ["Ga", 0.003, 0.3534, 0.388], ["O", 0.2103, 0.2805, 0.7044], ["O", 0.6153, 0.2399, 0.4173], ["O", 0.7988, 0.3743, 0.6397], ["O", 0.7416, 0.7942, 0.6254], ["O", 0.1866, 0.6468, 0.2844], ["O", 0.8397, 0.1522, 0.2277], ["Al", 0.8574, 0.2003, 0.299], ["O", 0.5976, 0.8116, 0.7015], ["O", 0.8313, 0.151, 0.6592], ["Al", 0.342, 0.9869, 0.3872], ["O", 0.5367, 0.6277, 0.5702], ["Al", 0.1956, 0.8259, 0.2834], ["O", 0.933, 0.0479, 0.4494], ["Ga", 0.0588, 0.7286, 0.4013], ["Ga", 0.5625, 0.564, 0.4376], ["O", 0.0892, 0.1616, 0.7972], ["O", 0.6189, 0.8809, 0.2798], ["O", 0.7738, 0.7237, 0.3137], ["O", 0.3668, 0.1298, 0.3475], ["O", 0.056, 0.1214, 0.6254], ["O", 0.1105, 0.402, 0.6352], ["Al", 0.5882, 0.9644, 0.5374], ["O", 0.9078, 0.7724, 0.5435], ["Ga", 0.2412, 0.3312, 0.7763], ["O", 0.4721, 0.2653, 0.513], ["O", 0.7218, 0.5567, 0.4183], ["Ga", 0.3582, 0.8568, 0.6044], ["O", 0.6737, 0.0345, 0.4616], ["O", 0.9864, 0.8299, 0.4344], ["O", 0.1802, 0.0044, 0.7224], ["Al", 0.6292, 0.8367, 0.4454], ["O", 0.6287, 0.4336, 0.5985], ["O", 0.8792, 0.3766, 0.7391], ["Ga", 0.5102, 0.2947, 0.3728], ["Al", 0.6812, 0.433, 0.663], ["O", 0.84, 0.4319, 0.2446], ["O", 0.5983, 0.2854, 0.7044], ["O", 0.4345, 0.4009, 0.3938], ["O", 0.435, 0.603, 0.3059], ["Ga", 0.9461, 0.554, 0.7215], ["O", 0.5922, 0.6535, 0.7953], ["O", 0.7164, 0.8744, 0.8767], ["O", 0.9061, 0.0664, 0.305], ["O", 0.3544, 0.2517, 0.7897], ["O", 0.423, 0.065, 0.7788], ["Ga", 0.6012, 0.7446, 0.3337], ["O", 0.1735, 0.7769, 0.5789], ["Ga", 0.4876, 0.4257, 0.5574], ["O", 0.7219, 0.8976, 0.3821], ["Al", 0.7556, 0.2483, 0.6963], ["Al", 0.2897, 0.6595, 0.8228], ["Al", 0.1468, 0.829, 0.6931], ["O", 0.7899, 0.5954, 0.6954], ["O", 0.1415, 0.666, 0.8362], ["O", 0.5196, 0.2206, 0.2171], ["Ga", 0.531, 0.267, 0.7731], ["O", 0.0391, 0.7369, 0.7503], ["Ga", 0.4593, 0.9474, 0.736], ["Ga", 0.1208, 0.5746, 0.6108], ["Ga", 0.7697, 0.5763, 0.3483], ["Ga", 0.867, 0.1337, 0.4962], ["Al", 0.9979, 0.5434, 0.2887], ["Ga", 0.1962, 0.1164, 0.3165], ["O", 0.4978, 0.8018, 0.4972], ["O", 0.0158, 0.7017, 0.2567], ["O", 0.8405, 0.1727, 0.3758], ["Ga", 0.7467, 0.7967, 0.5518], ["O", 0.5149, 0.6822, 0.405], ["Ga", 0.3878, 0.6306, 0.5295], ["Al", 0.7414, 0.9848, 0.6948], ["O", 0.0274, 0.6256, 0.4611], ["O", 0.9468, 0.3377, 0.4572], ["O", 0.6011, 0.5768, 0.8881], ["Al", 0.0451, 0.7435, 0.821], ["Ga", 0.5383, 0.7227, 0.6344], ["O", 0.6753, 0.1651, 0.3021], ["O", 0.7047, 0.7357, 0.4798], ["Ga", 0.6531, 0.3015, 0.2651], ["Ga", 0.3328, 0.436, 0.3373], ["O", 0.8576, 0.867, 0.2142], ["Al", 0.0438, 0.4949, 0.4947], ["O", 0.9788, 0.3799, 0.3157], ["O", 0.5437, 0.8893, 0.6056], ["O", 0.2909, 0.5134, 0.7832], ["O", 0.004, 0.2283, 0.5478], ["O", 0.2083, 0.8332, 0.3586], ["Ga", 0.1538, 0.1831, 0.5586], ["O", 0.763, 0.4841, 0.5106], ["Al", 0.5706, 0.7139, 0.8615], ["O", 0.6371, 0.4026, 0.3206], ["Al", 0.899, 0.0329, 0.3769], ["Ga", 0.4677, 0.6565, 0.7455], ["O", 0.1223, 0.949, 0.2814], ["Ga", 0.5241, 0.9739, 0.297], ["O", 0.9426, 0.5872, 0.3515], ["Al", 0.0918, 0.0277, 0.4434], ["O", 0.2556, 0.2889, 0.2934], ["O", 0.6503, 0.0675, 0.725], ["Ga", 0.081, 0.0845, 0.6955], ["O", 0.8796, 0.7002, 0.8415], ["O", 0.4293, 0.4825, 0.4917], ["Ga", 0.6461, 0.3012, 0.4873], ["Al", 0.7923, 0.4016, 0.5707], ["O", 0.1908, 0.1998, 0.4823], ["O", 0.8873, 0.9551, 0.7108], ["Ga", 0.2503, 0.3792, 0.4586], ["O", 0.3134, 0.6548, 0.5943], ["Ga", 0.9351, 0.8126, 0.2641], ["O", 0.7244, 0.2334, 0.5359], ["O", 0.4391, 0.9939, 0.5454], ["O", 0.0813, 0.0677, 0.3756], ["O", 0.0278, 0.848, 0.6471], ["O", 0.7586, 0.9735, 0.5423], ["Ga", 0.8503, 0.7823, 0.6773], ["Al", 0.0672, 0.8511, 0.5788], ["Al", 0.2693, 0.4052, 0.6522], ["Al", 0.6638, 0.1087, 0.4007], ["O", 0.1801, 0.0246, 0.5529], ["O", 0.3114, 0.3422, 0.5912], ["O", 0.3323, 0.8972, 0.6764], ["Al", 0.977, 0.2291, 0.6176], ["O", 0.4084, 0.6907, 0.8722], ["O", 0.4198, 0.5571, 0.6777], ["O", 0.0878, 0.6416, 0.6717], ["Ga", 0.7011, 0.5749, 0.8257], ["O", 0.3948, 0.7752, 0.7681], ["Ga", 0.3449, 0.0728, 0.5148], ["Al", 0.2609, 0.0651, 0.7844], ["O", 0.2701, 0.0121, 0.4467], ["O", 0.9811, 0.4884, 0.5594], ["Ga", 0.8582, 0.6689, 0.4782], ["O", 0.6642, 0.4022, 0.8108], ["O", 0.1888, 0.3985, 0.3915], ["O", 0.369, 0.9375, 0.2635], ["O", 0.2134, 0.5103, 0.4955], ["O", 0.499, 0.979, 0.3734], ["Ga", 0.7943, 0.9666, 0.246], ["O", 0.1496, 0.939, 0.833], ["H", 0.8031, 0.1785, 0.1975], ["H", 0.8499, 0.4759, 0.2101], ["H", 0.2649, 0.6304, 0.29], ["H", 0.4519, 0.1246, 0.2277], ["H", 0.0896, 0.9679, 0.8502], ["H", 0.0016, 0.1526, 0.8087], ["H", 0.8032, 0.8741, 0.8724], ["H", 0.6595, 0.6007, 0.9193]]}, "definitions": "The barrier for holes is the channel's valence edge less the insulator's, and that for electrons is the insulator's conduction edge less the channel's. By our own rule, the glass's valence edge passes over one filled level for every 20 anions, which in oxides usually puts it 0.2 to 0.7 eV under the highest, and with nitrogen can put it further. Its conduction edge passes over up to as many empty levels that are spread over fewer than ten atoms.", "run_times": ["r²SCAN and HSE06 on the channel in our DFT code, 2 runs (3 to 12 atoms): 8 to 30 s each on 16 vCPUs (AMD EPYC, Intel Xeon).", "melt, quench and vibrations of the glass with PET-MAD, 6 runs (125 atoms): 1,431 to 3,516 s each on 4 vCPUs (AMD EPYC, Intel Xeon).", "r²SCAN relaxation of the glass in our DFT code, 6 runs (125 atoms): 185 to 654 s each on 16 vCPUs (AMD EPYC, Intel Xeon).", "levels of the glass in our DFT code, once with HSE06 and twice with dielectric-dependent PBE0, 6 runs (125 atoms): 289 to 630 s each on 16 vCPUs (AMD EPYC, Intel Xeon).", "melt and quench of the film with PET-MAD, 16 runs (147 atoms): 2,215 to 3,009 s each on 4 vCPUs (AMD EPYC).", "relaxation of the sheet on the film with PET-MAD and D3, 16 runs (183 atoms): 546 to 911 s each on 4 vCPUs (AMD EPYC).", "r²SCAN+rVV10 relaxation of the stack in our DFT code, 16 runs (183 atoms): 69 to 355 s each on 16 vCPUs (AMD EPYC, Intel Xeon)."]}